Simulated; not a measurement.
{"formula": "Mg6GaO8", "space_group": "Fm-3m", "property": "band gap", "method": {"name": "HSE06, without phonons or spin–orbit coupling", "program": "dft", "known_error": "In our tests HSE06 and r²SCAN disagreed on which magnets are half-metals, as on Co₂MnSi and Co₂FeSi, and we have no test of one spin's gap against measurement."}, "notes": ["HSE06 exaggerates a metal's splitting of the spins, and can make a half-metal of one that really has no such gap, or no moments.", "The calculation keeps the crystal's symmetry, so it could miss a gap that needs orbitals or charges to order, or atoms to pair.", "The remaining notes are on the crystal's structure and ground state.", "Without a U, r²SCAN can turn an insulating oxide or halide with moments into a metal.", "r²SCAN can give a metal moments that are too large, or that the real one lacks, and can choose the wrong order."], "structure": {"cell": {"a": 8.4}, "sites": [["Mg", "24d", 0, 0.25, 0.25], ["Ga", "4a", 0, 0, 0], ["O", "8c", 0.25, 0.25, 0.25], ["O", "24e", 0.2342, 0, 0]], "relaxed_in": "r²SCAN", "starting_structure": "a calculated one from the Alexandria database"}, "values": {"band_gap_eV": 0.0, "gap_of_one_spin_eV": 6.71, "sizes_of_the_largest_moments_within_atomic_spheres_μB": {"O": 0.16}}, "ground_state": {"method": "r²SCAN", "program": "dft", "energy_above_hull_meV_per_atom": 106, "band_gap_eV": 0.0, "magnetic_order": "ferromagnetic"}, "notes_on_the_results": {"notes": ["It is a half-metal in HSE06: the majority spin has a gap of 6.71 eV, with the Fermi level about 0.9 eV above the gap's lower edge.", "In r²SCAN it is a half-metal too.", "The remaining notes are on the crystal's structure and ground state.", "The ground state's Fermi level lies about 0.3 eV below a gap of about 5.1 eV, with 1 hole between them for every 15 atoms."]}, "run_times": {"this_property": ["HSE06 single point with band energies (15 atoms, 5×5×5 k-mesh, bands at 6 k-points, spin-polarised): 2.2 min on 16 vCPUs (AMD EPYC)."]}}